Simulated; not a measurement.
{"formula": "Ca2MnWO6", "space_group": "R3", "property": "spontaneous polarisation and its reversal", "method": {"name": "r²SCAN+U (U = 1.7 eV on Mn and 3 eV on W), by the Berry phase along a path from a relaxed non-polar structure, at 0 K", "program": "The DFT code, with our own scripts for that structure, the path, the branch and the barrier", "known_error": "In our tests on 22 ferroelectric phases, the polarisation at 0 K was typically 28% from the one measured at finite temperature and usually too high, by half or more in all five with barriers under 5 meV per atom. At worst it was 6.6 times the measured one in SrBi₂Ta₂O₉ and 3.5 times in Sn₂P₂S₆, or 1.9 and 2.3 times other published values, which we took up only after seeing those misses. No measurement tests the barrier or the field."}, "notes": ["The polarisation is the change from the reference, a non-polar structure halfway to the reversed crystal, on the one branch that the Berry phase follows over 7 points of a path from there to the crystal, which are interpolated and not relaxed. It is the charge that this route carries, and one that moves other atoms, or turns whole molecules, can give another size or the opposite sign.", "The reference was relaxed with its symmetry held, and is given with its own axes, origin and order of sites.", "The shifts of the crystal's sites run from the reference to the crystal, and are measured from the mean of the O atoms.", "The reference is the top of the path. Another route could be easier.", "The ideal field comes from the path's steepest slope of the energy against the polarisation, with the whole crystal turning over at once. Real crystals switch at far lower fields, by moving the walls between domains, if they don't break down first.", "Of six far references that were found, DFT was given only the two that a learned potential, PET-OMat, chose after relaxing each itself. No value here is the potential's.", "References were sought only in the cell of the crystal's magnetic order. An antipolar order that needs a larger cell wasn't tried, and could lie far lower, even below the crystal.", "The values leave out spin–orbit coupling.", "The remaining notes are on the crystal's structure and ground state.", "In our tests on oxides of divalent Mn or Ni, the gap in r²SCAN with a U was mostly too narrow, by up to 1.8 eV.", "With spin–orbit coupling a gap in r²SCAN+U is usually too narrow, so it needn't be nearer the real one than the gap without.", "r²SCAN+U can choose the wrong magnetic order, or give one to a crystal that really has none."], "caution": "Some of these results are doubtful; see the notes after them.", "structure": {"cell": {"a": 5.558, "c": 13.85}, "sites": [["Ca", "3a", 0, 0, 0], ["Ca", "3a", 0, 0, 0.4999], ["Mn", "3a", 0, 0, 0.2327], ["W", "3a", 0, 0, 0.7256], ["O", "9b", 0.0129, 0.418, 0.4625], ["O", "9b", 0.0888, 0.7211, 0.3035]], "relaxed_in": "r²SCAN+U (U = 1.7 eV on Mn and 3 eV on W)", "starting_structure": "a calculated one from the Materials Project"}, "values": {"spontaneous_polarisation_μC_per_cm2": 44.2, "switching_barrier_upper_bound_meV_per_atom": 8.3, "polar_well_depth_upper_bound_meV_per_atom": 8.3, "ideal_switching_field_upper_bound_MV_per_cm": 4.8, "its_components_along_the_axes_μC_per_cm2": {"c": 44.2}, "quanta_between_branches_μC_per_cm2": {"c": 180}, "shifts_along_the_polarisation_Å": {"Ca1": 0.59, "Ca2": 0.34, "Mn": 0.23, "W": 0.13, "O1": -0.04, "O2": 0.04}, "reference_band_gap_eV": 2.19, "reference_energy_above_the_crystal_meV_per_atom": 8.3, "reference_structure": {"space_group": "R-3", "cell": {"a": 5.604, "c": 13.464}, "sites": [["Ca", "6c", 0, 0, 0.2592], ["Mn", "3a", 0, 0, 0], ["W", "3b", 0, 0, 0.5], ["O", "18f", 0.0275, 0.4234, 0.249]]}}, "ground_state": {"method": "r²SCAN+U", "program": "dft", "energy_above_hull_meV_per_atom": 25, "magnetic_order": "antiferromagnetic"}, "notes_on_the_results": {"notes": ["The path has a gap at every point that was calculated.", "The search went on to far references, which take a large shear, or a shift of over 1.2 Å for some atom or 0.56 Å as a root mean square. Their paths' values are printed only for comparison, since a real crystal may well not switch by so long a route.", "A far one, in space group C2/m, lies 219 meV per atom above the crystal. Its unrelaxed path's barrier is 534 meV per atom, and it carries 15.7 μC/cm².", "A far one, in space group C2/m, lies 219 meV per atom above the crystal. Its unrelaxed path's barrier is 575 meV per atom, and it carries 104 μC/cm².", "The remaining notes are on the crystal's structure and ground state.", "The crystal lies 25 meV per atom above another structure of this formula, one from the Materials Project in space group P2_1/c."]}, "run_times": {"this_property": ["r²SCAN+U relaxation, 7 runs (20 atoms, spin-polarised): from 23 s (126 k-points, 2 steps) to 36 s (32 k-points, 14 steps) on 16 vCPUs (AMD EPYC), summing to 3.5 min.", "r²SCAN+U single point (20 atoms, 168 k-points, spin-polarised): 30 s on 16 vCPUs (AMD EPYC).", "r²SCAN+U single point with band energies, 6 runs (20 atoms, spin-polarised): from 31 s (126 k-points, bands at 29 k-points) to 61 s (126 k-points, bands at 227 k-points) on 16 vCPUs (AMD EPYC), summing to 4.1 min.", "r²SCAN+U single point with Berry-phase polarisation, 45 runs (20 atoms, 75 k-points, spin-polarised): 16 to 41 s each on 16 vCPUs (AMD EPYC), summing to 22 min.", "The learned potential PET-OMat, screening of polarisation-switching paths (20 atoms, 6 paths): 41 s on 4 vCPUs (Intel Xeon).", "Together these used 7.9 vCPU-hours."]}}